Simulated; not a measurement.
{"formula": "Cs2RbYCl6", "space_group": "Pmmn", "property": "refractive index and optical absorption", "method": {"name": "r²SCAN+rVV10 by independent particles, moved to HSE06's gap, without excitons, local fields, phonons or spin–orbit coupling", "program": "dft", "known_error": "In our tests on 54 crystals with direct gaps over 1.2 eV, it missed the refractive index measured below the gap by 3% on average, while Abbe numbers were about a quarter too high, and absorption near the edge was often only half the measured."}, "notes": ["The onsets rest on HSE06's gap, which is too narrow in such halides, and leave out excitons, which lower a real edge and so take back part of that error. In our tests on five, that gap lay from 1.5 eV under the measured edge of absorption to 0.3 above it.", "The remaining notes are on the crystal's structure and ground state.", "The gap of a halide in r²SCAN+rVV10 is typically 25 to 35% too narrow, by our tests."], "values": {"refractive_index_at_long_wavelengths": 1.6, "electronic_permittivity": 2.56, "refractive_index_at_589_nm": 1.62, "birefringence_at_long_wavelengths": 0.002, "birefringence_at_589_nm": 0.002, "abbe_number": 44, "onset_of_direct_absorption_at_1_per_μm_eV": 6.61, "onset_above_band_gap_eV": 0.26, "onset_of_direct_absorption_at_10_per_μm_eV": 6.75, "direct_absorption_at_589_nm_per_μm": 0, "efficiency_of_an_ideal_solar_cell_0.5_μm_thick_by_direct_absorption_percent": 0.0}, "structure": {"origin_choice": 2, "cell": {"a": 7.61, "b": 11.26, "c": 8.645}, "sites": [["Cs", "4e", 0.25, 0.0256, 0.1953], ["Rb", "2a", 0.25, 0.25, 0.7015], ["Y", "2b", 0.25, 0.75, 0.7913], ["Cl", "4e", 0.25, 0.5171, 0.7959], ["Cl", "4f", 0.0031, 0.25, 0.4123], ["Cl", "4f", 0.5121, 0.25, 0.986]], "relaxed_in": "r²SCAN+rVV10", "starting_structure": "a calculated one from the Alexandria database"}, "ground_state": {"method": "r²SCAN+rVV10", "program": "dft", "energy_above_hull_meV_per_atom": 32, "magnetic_order": "none"}, "notes_on_the_results": {"notes": ["Every transition is moved up by 0.76 eV, which makes the least direct gap 6.35 eV, as in HSE06. That is also its band gap.", "The transition across r²SCAN+rVV10's least direct gap, at Γ, is weak: its Kane energy 2|p|²/m is 0.03 eV, as a mean over polarisations (0.09 along a, 0.00 along b and 0.00 along c). That is summed over the 2 transitions within about 0.03 eV of the lowest. The first transition at that point whose mean Kane energy is 1 eV or more lies 0.22 eV higher.", "The polarisations' onsets lie close together: their spread, from where one reaches 1 per μm to where all do, is 0.08 eV.", "Up to 13 eV, the mean ε₂, smoothed by 0.1 eV, has peaks of 3.7 at 7.2 eV, 3.6 at 9.2 eV and 3.7 at 10.1 eV."]}, "run_times": {"this_property": ["HSE06 single point with band energies (20 atoms, 8 k-points, bands at 5 k-points): 32 s on 32 vCPUs (Intel Xeon).", "r²SCAN+rVV10 single point with independent-particle optics (20 atoms, 24 k-points, 12-point k-mesh for the optics, 226 bands, k·p interpolation between the k-points): 5.2 min on 4 vCPUs (Intel Xeon).", "r²SCAN+rVV10 single point with independent-particle optics (20 atoms, 24 k-points, 1 k-point for the optics, 85 empty bands): 87 s on 4 vCPUs (Intel Xeon).", "Together these used 44 vCPU-minutes."]}}